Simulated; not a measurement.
{"film": "amorphous In–Ga–Zn oxide (In:Ga:Zn = 2:1:1)", "defect": "one H in an oxygen vacancy", "method": "Plane-wave PAW DFT in VASP 6.6.1, with the potentials In_d, Ga_d_GW, Zn, O and H, at 450 eV, in a periodic amorphous cell of about 72 metal atoms, made self-consistent at the one k-point (¼, ¼, ¼). Each run begins with a rough one in PBEsol, which in a charged cell gives a BRMIX warning, as it starts from neutral atoms. Every run is a single point at a structure that r²SCAN relaxed in our DFT code, in a cell that a learned potential had quenched. A defect's structure is a minimum from a search about one site. It needn't be the lowest there, nor its charge the stable one. The cell has one defect for about 100 O, and a uniform background cancels any charge. Its O are matched to the perfect film's by the least movement, which also names any vacant site, and a distance from the defect is from the nearest of that site and its H. r²SCAN and LAK are meta-GGAs, and HSE06 is a screened hybrid. A hyperfine coupling, as ESR or ENDOR sees it, is between the cell's one unpaired electron and a nucleus, with the atoms at rest, scalar relativity and no spin–orbit coupling. It has an isotropic (Fermi contact) part and a dipolar one, and its principal values include both. The core's polarisation is included for O, and left out for the metals. The nuclear g-factors are 5.586 for ¹H, −0.758 for ¹⁷O, 1.231 for ¹¹⁵In, 1.344 for ⁶⁹Ga and 0.350 for ⁶⁷Zn, from PySCF's table. An atom's spin is that within its own sphere, so the atoms' spins add up to less than one, and H's small sphere holds only about 37% of a neutral H atom's. The spread is the share of the atoms over which the spin lies, by the participation ratio of their spins' sizes. The pattern's standard deviation is that in field of all the ESR lines together, resolved splittings included, from the couplings of all the cell's In, Ga and H, taken as those isotopes, over all directions, at a g of 2 and in a much greater field. It isn't one line's width, and where one nucleus gives most of it, ESR may see separate lines. In, Ga and Zn count as bonded to O within 2.65, 2.35 and 2.5 Å, and to H within 2.45, 2.2 and 2.25, and H to O within 1.3.", "film's_making": "The film is modelled by 8 cubic, periodic and stoichiometric cells of 171 atoms, with no surface and no hydrogen of their own. A learned potential cooled each from a melt, at 10 K/ps from 1,900 to 700 K, at no pressure. r²SCAN relaxed the cells to zero pressure, though a cube keeps a shear stress of about 1 GPa, and aged them: it put a vacancy (neutral, and +2) or a proton at each O, or a hydride beside each metal atom, relaxed, undid that and relaxed again, and kept any form that was over 0.04 eV lower with no O–O or metal–metal bond. A wider search can still find lower ones. A sputtered or ALD film isn't made so, and its structure may differ.", "known_errors": "Such a form is almost never the stable one, and many sites have none. Of about 2,100, 99% lay over the mean of the two neighbouring charges in HSE06, and a neutral H atom by 1.7 to 3.2 eV. In eight small radicals in r²SCAN, each element's largest principal values were on average within 3% of those of PySCF with all electrons. In another, whose spin lies in a p orbital of O, r²SCAN's isotropic part there was 50% too large, and HSE06's 4%. At a Zn with spin in its d shell, the core's term that is left out can exceed the isotropic coupling. In six defects' cells in r²SCAN, four k-points moved the largest isotropic coupling by at most 3%, though in three the gap closed, so a larger cell, which wasn't tried, might not hold the electron so. LAK's and HSE06's values are at r²SCAN's structure, and would differ at their own. No second code has repeated a film.", "lab_check": "Against the largest principal values at ten nuclei, of interstitial Zn in ZnSe, H in CaF₂, muonium in MgO and the radicals ZnH, GaO and InO, HSE06's median miss was 5%, with eight within 30%, which passes our bars of 15% and three quarters. r²SCAN's was 5%, and LAK's 6%. But the only Ga and In among them, in GaO and InO, were 46 and 68% too small in HSE06, 30 and 44% in r²SCAN, and 10 and 12% in LAK. We found no measured coupling of a vacancy, or in a film.", "series": "Hyperfine couplings: single H atoms in oxygen vacancies in amorphous In–Ga–Zn oxide (In:Ga:Zn = 2:1:1)", "cell": {"name": "cell 5, site 77", "atoms_with_no_defect": "In36 Ga18 Zn18 O99", "side_Å": 13.19, "film's_density_g/cm³": 6.1}, "charge": "0", "hydrogen_is": "H on metal", "metals_about_the_vacant_site_in_the_perfect_film": "In2Zn2", "atoms_within_4_Å_of_the_defect_or_described_below,_by_their_numbers_in_this_cell,_xyz_in_Å": "the vacant site: 0.20 1.15 1.65; H 170: 0.00 0.00 0.00; In 26: 0.41 -0.91 -1.76; Zn 60: 0.67 1.81 -0.61; In 13: -1.73 0.64 0.99; In 24: 0.12 2.55 3.33; Zn 68: 1.79 -0.03 2.62; O 93: -1.27 1.99 -0.58; O 111: 2.00 0.69 -1.41; O 157: -1.39 -2.01 -0.81; O 124: 1.81 -1.42 1.39; O 143: -0.96 3.70 1.85; O 151: 1.93 1.38 4.02; O 119: 1.64 3.31 0.00; O 130: -2.05 -1.09 2.11; O 158: -1.40 1.41 4.34; Zn 71: -1.29 -2.71 1.10; O 96: 0.44 -0.88 4.16; O 84: 3.44 0.79 1.51; O 107: -0.16 0.65 -3.22; O 100: 2.10 -2.08 -1.48; In 5: 3.21 -0.81 -0.10; Zn 57: -1.53 -0.66 4.00; O 74: 1.77 4.03 2.66; Zn 69: -1.82 1.63 -2.45; In 25: 3.23 2.89 1.50; O 83: -3.17 2.11 1.72; O 135: -3.75 0.03 0.22; In 3: 0.53 4.93 0.90; In 10: -2.49 3.60 0.25; O 144: -2.82 -0.03 -2.79; In 1: -3.44 -1.45 -1.36; In 8: -2.15 5.22 2.83", "about_this_form": ["A wider search in r²SCAN has since found a lower form at this site and charge.", "In r²SCAN this form's highest filled level lies over the conduction edge or within 0.3 eV of it, so in a larger cell the band may take its electrons."], "electrons": "one more than O²⁻, OH⁻, H⁻ and H₂ need", "spin's_spread": {"r²SCAN": 0.089, "LAK": 0.082, "HSE06": 0.072}, "atom_with_the_most_spin_in_its_sphere": {"r²SCAN": "In 24", "LAK": "In 24", "HSE06": "In 24"}, "nuclei,_which_are_any_H_and_the_atoms_with_the_most_spin_or_contact_density": [{"nucleus": "¹H of atom 170", "neighbours_(and_how_many_O_each_metal_has)": "In at 2.02 Å (5 O), Zn at 2.02 Å (3 O), In at 2.09 Å (4 O); nearest O at 2.43 and 2.54 Å", "spin_in_s,_p_and_d": {"r²SCAN": "0.016 0.001 0.000", "LAK": "0.015 0.001 0.000", "HSE06": "0.014 0.001 0.000"}, "isotropic_coupling_MHz": {"r²SCAN": 64.3, "LAK": 59.9, "HSE06": 52.8}, "principal_values_MHz": {"r²SCAN": [61.1, 61.8, 69.8], "LAK": [56.4, 57.3, 65.9], "HSE06": [49.3, 50.0, 59.1]}}, {"nucleus": "¹¹⁵In of atom 24", "neighbours": "O at 2.15, 2.15, 2.16, 2.27 and 2.32 Å; nearest metal Ga at 3.07 Å", "from_the_defect_Å": 2.19, "in_the_perfect_film": "O at 2.13, 2.15, 2.15, 2.17, 2.27 and 2.33 Å; nearest metal Zn at 3.05 Å", "moved_from_there_Å": 0.05, "spin_in_s,_p_and_d": {"r²SCAN": "0.071 0.035 0.008", "LAK": "0.072 0.039 0.007", "HSE06": "0.082 0.036 0.009"}, "isotropic_coupling_MHz": {"r²SCAN": 2207, "LAK": 2092, "HSE06": 2350}, "principal_values_MHz": {"r²SCAN": [2163, 2164, 2292], "LAK": [2042, 2043, 2190], "HSE06": [2301, 2303, 2445]}}, {"nucleus": "¹⁷O of atom 151", "neighbours_(and_how_many_O_each_metal_has)": "Ga at 1.91 Å (4 O), Zn at 1.99 Å (4 O), Zn at 2.06 Å (4 O), In at 2.27 Å (5 O)", "from_the_defect_Å": 2.94, "in_the_perfect_film": "Ga at 1.88 Å (4 O), Zn at 2.03 Å (4 O), Zn at 2.06 Å (5 O), In at 2.27 Å (6 O)", "moved_from_there_Å": 0.03, "spin_in_s,_p_and_d": {"r²SCAN": "0.008 0.042 0.000", "LAK": "0.008 0.046 0.000", "HSE06": "0.009 0.043 0.000"}, "isotropic_coupling_MHz": {"r²SCAN": -76.7, "LAK": -76.3, "HSE06": -80.5}, "principal_values_MHz": {"r²SCAN": [-68.1, -68.4, -93.4], "LAK": [-67.9, -68.2, -92.8], "HSE06": [-71.4, -71.8, -98.2]}}, {"nucleus": "¹¹⁵In of atom 13", "neighbours": "O at 2.09, 2.12, 2.18 and 2.24 Å; H at 2.09 Å; nearest metal Zn at 3.11 Å", "from_the_defect_Å": 2.09, "in_the_perfect_film": "O at 2.10, 2.13, 2.17, 2.22, 2.27 and 2.37 Å; nearest metal Zn at 2.99 Å", "moved_from_there_Å": 0.15, "spin_in_s,_p_and_d": {"r²SCAN": "0.020 0.021 0.007", "LAK": "0.019 0.023 0.007", "HSE06": "0.022 0.023 0.007"}, "isotropic_coupling_MHz": {"r²SCAN": 601, "LAK": 565, "HSE06": 623}, "principal_values_MHz": {"r²SCAN": [571, 575, 657], "LAK": [530, 535, 629], "HSE06": [590, 594, 686]}}, {"nucleus": "¹⁷O of atom 158", "neighbours_(and_how_many_O_each_metal_has)": "Zn at 2.04 Å (4 O), Zn at 2.10 Å (4 O), In at 2.15 Å (5 O), In at 2.16 Å (5 O)", "from_the_defect_Å": 3.14, "in_the_perfect_film": "Zn at 2.02 Å (4 O), Zn at 2.08 Å (4 O), In at 2.15 Å (5 O), In at 2.15 Å (6 O)", "moved_from_there_Å": 0.02, "spin_in_s,_p_and_d": {"r²SCAN": "0.007 0.039 0.000", "LAK": "0.006 0.042 0.000", "HSE06": "0.007 0.038 0.000"}, "isotropic_coupling_MHz": {"r²SCAN": -60.0, "LAK": -59.5, "HSE06": -65.1}, "principal_values_MHz": {"r²SCAN": [-52.3, -52.4, -75.4], "LAK": [-51.7, -51.9, -75.0], "HSE06": [-56.9, -57.2, -81.2]}}, {"nucleus": "¹¹⁵In of atom 26", "neighbours": "O at 2.08, 2.18, 2.21, 2.28 and 2.31 Å; H at 2.02 Å; nearest metal Zn at 2.96 Å", "from_the_defect_Å": 2.02, "in_the_perfect_film": "O at 2.07, 2.16, 2.18, 2.19 and 2.20 Å; nearest metal Zn at 3.15 Å", "moved_from_there_Å": 0.11, "spin_in_s,_p_and_d": {"r²SCAN": "0.008 0.008 0.002", "LAK": "0.008 0.009 0.002", "HSE06": "0.009 0.008 0.002"}, "isotropic_coupling_MHz": {"r²SCAN": 244, "LAK": 228, "HSE06": 253}, "principal_values_MHz": {"r²SCAN": [234, 234, 262], "LAK": [218, 218, 248], "HSE06": [243, 244, 273]}}, {"nucleus": "¹¹⁵In of atom 8", "neighbours": "O at 2.11, 2.11, 2.11, 2.16 and 2.17 Å; nearest metal In at 3.06 Å", "from_the_defect_Å": 4.85, "in_the_perfect_film": "O at 2.07, 2.12, 2.12, 2.15 and 2.19 Å; nearest metal In at 3.09 Å", "moved_from_there_Å": 0.19, "spin_in_s,_p_and_d": {"r²SCAN": "0.004 0.001 0.000", "LAK": "0.003 0.001 0.000", "HSE06": "0.004 0.001 0.000"}, "isotropic_coupling_MHz": {"r²SCAN": 116, "LAK": 94, "HSE06": 100}, "principal_values_MHz": {"r²SCAN": [114, 115, 119], "LAK": [92, 92, 97], "HSE06": [98, 98, 103]}}], "ESR_pattern's_standard_deviation_mT": {"whole": {"r²SCAN": 237.1, "LAK": 224.2, "HSE06": 251.5}, "without_the_nucleus_that_adds_most": {"r²SCAN": 70.1, "LAK": 64.6, "HSE06": 71.1}}, "run_times": ["r²SCAN single point with spin, and hyperfine couplings, in VASP (171 atoms): 3,056 s on 16 vCPUs (AMD EPYC).", "LAK single point with spin, and hyperfine couplings, in VASP (171 atoms): 1,754 s on 16 vCPUs (AMD EPYC).", "HSE06 single point with spin, and hyperfine couplings, in VASP (171 atoms): 3,919 s on 32 vCPUs (AMD EPYC)."]}